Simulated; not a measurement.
{"formula": "Ba2GaTiSe5", "space_group": "Cmc2_1", "property": "altermagnetism and spin splitting", "method": {"name": "r²SCAN+rVV10", "program": "dft", "known_error": "Its classing of a given order agreed with a second analysis for all 137 antiferromagnets in our tests, and r²SCAN overstated the largest splitting by 40% in the one metal that we set against photoemission (Yang et al., arXiv:2405.12575)."}, "notes": ["These values belong to the calculated collinear order, which may well not be the real one, and another order would have others.", "The remaining notes are on the crystal's structure and ground state.", "Without a U, the gap in r²SCAN+rVV10 of a compound with moments on an open d shell can be several times too narrow.", "r²SCAN+rVV10 can choose the wrong magnetic order, or give one to a crystal that really has none."], "caution": "Some of these results are doubtful; see the notes after them.", "structure": {"cell": {"a": 4.115, "b": 18.418, "c": 12.987}, "sites": [["Ba", "4a", 0, 0.1229, 0], ["Ba", "4a", 0, 0.1341, 0.3788], ["Ga", "4a", 0, 0.4381, 0.2563], ["Ti", "4a", 0, 0.2104, 0.6682], ["Se", "4a", 0, 0.054, 0.6502], ["Se", "4a", 0, 0.2957, 0.0424], ["Se", "4a", 0, 0.3104, 0.3091], ["Se", "4a", 0, 0.3442, 0.6861], ["Se", "4a", 0, 0.5012, 0.4137]], "relaxed_in": "r²SCAN+rVV10", "starting_structure": "a calculated one from the Alexandria database"}, "values": {"is_altermagnet": true, "largest_spin_moment_within_a_sphere_μB": 0.85, "wave_type": "d", "mean_splitting_in_the_top_1_eV_of_filled_states_eV": 0.001, "mean_splitting_in_the_bottom_1_eV_of_empty_states_eV": 0.006, "largest_splitting_in_those_filled_states_eV": 0.009, "is_clearly_below_other_sorts_of_order": false, "best_other_order_less_best_altermagnet_meV_per_magnetic_atom": -0.1}, "ground_state": {"method": "r²SCAN+rVV10", "program": "dft", "energy_above_hull_meV_per_atom": 27, "magnetic_order": "antiferromagnetic", "kind_of_order_is_decided_in_this_method": false}, "notes_on_the_results": {"notes": ["In the calculated order, spins are parallel out to 4.11 Å, and opposed in all of the Ti–Ti pairs at 6.97 Å and in none at 8.23 Å. The real crystal's pattern can be another.", "It is an altermagnet, of d-wave type. No translation or inversion takes one spin's atoms to the other's, but a twofold screw rotation does. So the two spins' bands are split, with a sign that changes across two surfaces through Γ. Of the orders that were searched, the best that isn't an altermagnet lies within 1 meV per Ti of it, which is too close to rank. That compares the best order of each sort on the structure and k-points of the search's rougher runs, and so leaves out what each gains by relaxing. The two oppose about the same shares of the near pairs of spins, so a list of orders by those shares may show them as one. An order that alternates from cell to cell is no altermagnet. For each of the 5 distinct ways to double the cell, the one that is most like this order was also run, with no atom moved from this order's own relaxed structure. The lowest of those, which alternates across the (010) planes, lies within 1 meV per Ti of it, which is too close to rank. The energy that is given for the best other order counts the lowest of the doubled cells too.", "The splittings leave out spin–orbit coupling, and are between each band and the same band of the other spin at its k-point. A mean splitting is over a mesh of 251 k-points that is skewed to keep off the planes where symmetry allows no splitting. The largest splitting found in the top 1 eV of the filled states is 0.009 eV, between −0.39 and −0.38 eV from the valence top, at a point near k = (0, 0.5, 0.33). Bands are paired in order of energy, which understates a splitting where they cross. Here k is in the reciprocal axes of the conventional cell.", "The remaining notes are on the crystal's structure and ground state.", "The magnetic order is undecided, since the lowest states are too close to rank with confidence."]}, "run_times": {"this_property": ["r²SCAN+rVV10 single point with band energies (18 atoms, 80 k-points, bands at 125 k-points, spin-polarised): 2.1 min on 16 vCPUs (AMD EPYC).", "r²SCAN+rVV10 single point, 5 runs (36 atoms, 40 k-points, spin-polarised): 57 to 96 s each on 16 vCPUs, summing to 6.0 min.", "Together these used 2.2 vCPU-hours."]}}